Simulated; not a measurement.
{"material": "Li2AuIn", "structure_type": "space group F-43m", "space_group": "F-43m (216)", "method": "Plane-wave PAW DFT, on a perfect, fully ordered crystal. r²SCAN, PBEsol and RPBE each relaxed it at 0 K within its space group, and searched its primitive cell for a lower electronic or magnetic state. Each keeps its own lattice. The main method is r²SCAN, whose lattice and moments any further method takes, with no such search. Spin–orbit coupling is left out unless it's named. The linearised Boltzmann equation was solved with harmonic phonons and their couplings from density-functional perturbation theory. It leaves out thermal expansion, anharmonicity, defects, and scattering by other electrons or by spins. A mean resistivity is that of the mean conductivity. A mean free path is the Fermi surface's ρλ over the resistivity, unless it's weighted by the current.", "lab_check": "This method missed its lab check. At room temperature the main method differed from the measured phonon-limited resistivities of 10 compounds by a factor of 1.6 on average (7 too low). Studies of one compound can differ by 70%. It differed from 16 less certain values, most of which include defects' resistance, by a factor of 1.9 on average (15 too low).", "conventional_cell_by_method": {"r²SCAN": {"a_A": 6.4785}, "PBEsol": {"a_A": 6.4356}, "RPBE": {"a_A": 6.6224}}, "primitive_cell_in_r²SCAN": {"vectors_A": [[0.0, 3.2393, 3.2393], [3.2393, 0.0, 3.2393], [3.2393, 3.2393, 0.0]], "fractional_sites": [["Li", 0.0, 0.0, 0.0], ["Li", 0.25, 0.25, 0.25], ["Au", 0.5, 0.5, 0.5], ["In", 0.75, 0.75, 0.75]]}, "doubts": ["Some of these results are doubtful; see the notes after them."], "by_method": {"r²SCAN": {"resistivity_uohm_cm": {"295 K": 8.93, "373 K": 11.5, "673 K": 21.2}, "at_295_K": {"mean_free_path_nm": 11.0, "current_weighted_mean_free_path_nm": 11.4}, "on_the_0_K_Fermi_surface": {"electron_phonon_coupling": 0.463, "transport_coupling": 0.457, "log_mean_phonon_meV": 9.87, "squared_plasma_energy_eV2": 57.4}}, "PBEsol": {"resistivity_uohm_cm": {"295 K": 8.7, "373 K": 11.2, "673 K": 20.6}, "at_295_K": {"mean_free_path_nm": 11.1, "current_weighted_mean_free_path_nm": 11.6}, "on_the_0_K_Fermi_surface": {"electron_phonon_coupling": 0.44, "transport_coupling": 0.434, "log_mean_phonon_meV": 9.66, "squared_plasma_energy_eV2": 55.9}}, "RPBE": {"resistivity_uohm_cm": {"295 K": 12.3, "373 K": 15.8, "673 K": 28.8}, "at_295_K": {"mean_free_path_nm": 8.44, "current_weighted_mean_free_path_nm": 8.74}, "on_the_0_K_Fermi_surface": {"electron_phonon_coupling": 0.547, "transport_coupling": 0.546, "log_mean_phonon_meV": 7.65, "squared_plasma_energy_eV2": 50.0}}, "r²SCAN with spin–orbit coupling": {"resistivity_uohm_cm": {"295 K": 9.39, "373 K": 12.1, "673 K": 22.3}, "at_295_K": {"mean_free_path_nm": 10.7, "current_weighted_mean_free_path_nm": 11.0}, "on_the_0_K_Fermi_surface": {"electron_phonon_coupling": 0.462, "transport_coupling": 0.456, "log_mean_phonon_meV": 10.0, "squared_plasma_energy_eV2": 54.5}}}, "mean_resistivity_at_295_K": {"range_across_methods_as_percent_of_their_mean": 37.0, "over_copper's_in_the_same_functional": {"r²SCAN": 5.39, "PBEsol": 5.37, "RPBE": 6.59, "r²SCAN with spin–orbit coupling": 5.66}}, "convergence_in_r²SCAN_at_295_K": {"meshes": {"electrons": [16, 16, 16], "phonons": [4, 4, 4], "scattering": [16, 16, 16]}, "compared_with": {"electrons": [24, 24, 24], "phonons": [6, 6, 6], "scattering": [24, 24, 24]}, "largest_change_of_the_resistivity_along_an_axis_percent": 0.1}, "notes_on_the_results": {"doubts": ["In RPBE the program warned that its phonons hadn't converged with their meshes."]}, "run_times": ["r²SCAN relaxation of the crystal, with a search for lower electronic states, in the DFT code (4 atoms): 36 s on 32 vCPUs (AMD EPYC 9755).", "PBEsol relaxation of the crystal, with a search for lower electronic states, in the DFT code (4 atoms): 26 s on 32 vCPUs (AMD EPYC 9755).", "RPBE relaxation of the crystal, with a search for lower electronic states, in the DFT code (4 atoms): 30 s on 32 vCPUs (AMD EPYC 9755).", "r²SCAN phonons and phonon-limited resistivity, in the DFT code, 2 runs (4 atoms): 435 to 493 s each on 32 vCPUs (AMD EPYC, Intel Xeon).", "PBEsol phonons and phonon-limited resistivity, in the DFT code, 2 runs (4 atoms): 179 to 426 s each on 32 vCPUs (AMD EPYC, AMD EPYC 9755).", "RPBE phonons and phonon-limited resistivity, in the DFT code (4 atoms): 278 s on 32 vCPUs (Intel Xeon).", "r²SCAN with spin–orbit coupling phonons and phonon-limited resistivity, in the DFT code, 2 runs (4 atoms): 88 to 105 s each on one H100.", "RPBE phonons and phonon-limited resistivity, in the DFT code (4 atoms): 59 s on one H100.", "r²SCAN phonons and phonon-limited resistivity, in the DFT code (4 atoms): 127 s on one H100."]}